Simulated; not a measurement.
{"film": "amorphous InGaZnO₄ (cooled at 3 K/ps)", "defect": "an added H₂ molecule", "series": "H₂ molecules in amorphous InGaZnO₄ (cooled at 3 K/ps), from site to site", "method": "Plane-wave PAW DFT in our DFT code, at the one k-point (¼, ¼, ¼) and at the film's own fixed lattice. r²SCAN found the structures, with the middle of a smooth cutoff at 330 eV in the searches and then at 540 eV. HSE06, DD-PBE0 and HISS are single points at those structures, at 510 eV. DD-PBE0 has 1/ε∞ = 0.275 of exact exchange, by the film's calculated ε∞, and HISS is a double range-separated hybrid. An even number of electrons was relaxed without spin, and then tested for a lower magnetic state in r²SCAN, but in the hybrids only at saddles with a narrow gap. \"HSE06, relaxed\" is no single point, but has each structure converged again in HSE06. At each charge DFT relaxed starting structures about the site, and for a full shell that stayed there a learned potential proposed more. The lowest form at the site was taken, which needn't be the lowest in the cell. Where hops were searched, it then settled, step by step, into any lower minimum that it reaches with its electrons kept, either over less than 0.2 eV or, if that minimum is no hop away, by a way no higher than its lowest hop. Values are for the settled form unless they say otherwise. Only intact H₂ was searched, and a split pair may lie lower. Its turning is treated as a harmonic vibration, which is crude in a wide void. A formation energy has the Fermi level at the conduction edge, counts O from ½O₂ and H from ½H₂ at rest, and has Kumagai and Oba's correction for a charge's images. A level (q/q′) is the Fermi level at which those charges tie. Levels are counted from the same method's conduction edge in the perfect cell, with its atoms at rest, so a negative one is in the gap and a positive one in the band. That edge is at Γ, from a 2×2×2 mesh. Electrons that spread over more than a quarter of the atoms are the band's, and give no value. Atoms' shares and charges, lengths and harmonic wavenumbers are r²SCAN's. A free energy adds the ideal gas and three modes for each atom that comes or goes, and no other change in the film's vibrations or edges. To see whether the glass itself had relaxed, each full shell's form was undone, with any missing O put back in the best of up to 25 holes. A form one hop away wasn't, and may include such a gain. It's the end of one of the lowest few hops, and others may end lower. In, Ga and Zn count as bonded to O within 2.65, 2.35 and 2.5 Å, and to H within 2.45, 2.2 and 2.25. A bond to O is broken or made if it passes that by 0.15 Å on both sides. Coordinates are in Å from the O, the vacant site, the H or the middle of two H.", "film's_making": "The film is modelled by 8 cubic, periodic and stoichiometric cells of 168 atoms, with no surface and no hydrogen of their own. A learned potential cooled each from a melt, at 3 K/ps from 1,900 to 700 K, at no pressure. r²SCAN relaxed the cells to zero pressure, though a cube keeps a shear stress of about 1 GPa, and aged them: it put a vacancy (neutral, and +2) or a proton at each O, or a hydride beside each metal atom, relaxed, undid that and relaxed again, and kept any form that was over 0.04 eV lower with no O–O or metal–metal bond. A wider search can still find lower ones. A sputtered or ALD film isn't made so, and its structure may differ.", "known_errors": "At 34 sites r²SCAN's search was repeated with twice the effort and another seed. Of their 60 forms, 49 kept their energy within 0.05 eV. Seven came out lower, by up to 0.4 eV (about 30% of r²SCAN's gap), and four higher, by up to 0.75. Forms in five compositions were relaxed again in cells eight times as large, in r²SCAN at the lower cutoff and with no new search. Some bare vacancies then gave their electrons to the band, and fell by 0.4 to 1.5 eV (30% of r²SCAN's gap or more), so the small cell can hold forms that a film wouldn't. They were all three neutral ones whose filled level lay within 0.3 eV of the conduction edge, three of 13 from there to 0.7, and seven of nine at +1 within 0.6, but none of 13 deeper forms. With electrons kept at the defect, 39 levels moved by 0.05 eV (root mean square; 4% of that gap), and 81 formation energies by 0.06, but 20 others, in which more than five atoms move over 0.5 Å, by 0.18 (15%). At the same structures, 16 r²SCAN levels differed in VASP by 0.04 eV, and 40 formation energies by 0.07 (root mean squares; 3 and 5% of the gap). From each method's conduction edge, 29 levels lay on average 0.57 eV higher in r²SCAN than in the RPA with G₀W₀'s edge, and 0.40 higher in HSE06 (19 and 14% of G₀W₀'s gap). DD-PBE0's and HISS's differed from the RPA's by 2 and 5% of it (root mean squares), though their gaps are 17% wider.", "lab_check": "We found no measured energy of H₂ in such a film, so that is unchecked. In crystalline ZnO, r²SCAN's harmonic H–H stretch was 1.4% under the one that measured lines imply.", "cell": {"atoms": "In24 Ga24 Zn24 O96", "side_Å": 12.9, "film's_density_g/cm³": 5.88}, "site": "cell 6, site 103, an O that was chosen beside its cell's widest void", "cell's_gap_eV": {"r²SCAN": 1.44, "HSE06": 2.57, "DD-PBE0": 3.51, "HISS": 3.5, "HSE06, relaxed": 2.64}, "charges": [{"charge": "0", "starting_structures": "33", "hydrogen_is": "H₂", "hydrogen": [{"nearest_O_Å": 2.139, "other_H_Å": 0.753, "Bader_charge_e": 0.06}, {"nearest_O_Å": 2.449, "other_H_Å": 0.753, "Bader_charge_e": -0.07}], "from_the_chosen_site_Å": 2.92, "film's_change": {"furthest_move": "O by 0.75 Å", "move_over_0.5_Å": "1 O", "bonds_broken": "1 Ga–O and 1 Zn–O", "bonds_made": "1 Zn–O"}, "atoms_within_3.5_Å_xyz": "H -0.22 -0.20 -0.22; H 0.22 0.20 0.22; O -2.31 -0.65 -0.21; In 1.13 1.37 -1.74; O -0.88 0.35 2.41; O 2.56 0.05 -0.78; Zn 2.49 -0.50 1.01; In -2.40 0.95 1.10; O -0.18 -2.80 -0.74; O 1.36 2.58 0.04; O 0.67 -0.47 -2.82; Zn 1.40 -1.91 -1.80; O -1.64 2.52 0.04; Zn -1.89 -2.47 0.27; O 1.67 -1.99 1.99; In -0.10 -1.52 3.06", "H's_wavenumbers_cm⁻¹": [4194, 670, 637, 523, 306, 273], "formation_energy_eV": {"r²SCAN": 0.14, "HSE06": 0.24, "DD-PBE0": 0.21, "HISS": 0.09, "HSE06, relaxed": 0.24}, "to_add_for_a_free_energy_eV": {"for its H, against 0.05 bar of H₂": {"100 °C": 0.61, "250 °C": 0.82, "400 °C": 1.03}}}], "note_on_the_runs": "A run of rough relaxations has up to four, with the time of all and the steps of the longest.", "run_times": ["rough r²SCAN relaxations of a search, in our DFT code, 12 runs (168 to 170 atoms): 51 to 399 s each on 8 vCPUs (AMD EPYC).", "relaxations with a learned potential, and not DFT (170 atoms): 7 s on one shared H100.", "r²SCAN relaxation and single point, in our DFT code, 3 runs (168 to 170 atoms): 199 to 351 s each on 8 vCPUs (AMD EPYC).", "single points in HSE06, DD-PBE0, HISS, with the search for lower states, in our DFT code, 2 runs (168 to 170 atoms): 43 to 64 s each on one H200.", "HSE06 relaxation and single point, in our DFT code, 2 runs (168 to 170 atoms): 24 to 27 s each on one H200.", "r²SCAN force constants by finite differences, in our DFT code (170 atoms): 413 s on 8 vCPUs (AMD EPYC).", "the molecule H₂ in each method, in our DFT code (2 atoms): 149 s on 8 vCPUs (AMD EPYC).", "single points in r²SCAN, HSE06, DD-PBE0, HISS, with the search for lower states, in our DFT code (168 atoms): 142 s on one H200.", "single points in HSE06, with the search for lower states, in our DFT code (168 atoms): 34 s on one H200."]}